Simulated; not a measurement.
{"formula": "Mg2Pb", "space_group": "Fm-3m", "property": "refractive index and optical absorption", "method": {"name": "r²SCAN by independent particles, moved to HSE06's gap, without excitons, local fields, phonons or spin–orbit coupling", "program": "dft", "known_error": "In our test on PbTe, whose gap spin–orbit coupling nearly closes, this method falsely made it a solar cell of 28% efficiency."}, "notes": ["The remaining notes are on the crystal's structure and ground state.", "Without spin–orbit coupling, the gap in r²SCAN of a compound of Pb, Bi or Po can be far wider than the real one, as it is in PbTe and Bi₂Te₃.", "With spin–orbit coupling a gap in r²SCAN is usually too narrow, so it needn't be nearer the real one than the gap without."], "caution": "Some of these results are doubtful; see the notes after them.", "structure": {"cell": {"a": 6.83}, "sites": [["Mg", "8c", 0.25, 0.25, 0.25], ["Pb", "4a", 0, 0, 0]], "relaxed_in": "r²SCAN", "starting_structure": "a measured one from the Crystallography Open Database"}, "values": {"refractive_index_at_long_wavelengths": 4.37, "electronic_permittivity": 19.1, "refractive_index_at_589_nm": 5.0, "abbe_number": null, "onset_of_direct_absorption_at_1_per_μm_eV": 0.85, "onset_above_band_gap_eV": 0.63, "onset_of_direct_absorption_at_10_per_μm_eV": 1.49, "direct_absorption_at_589_nm_per_μm": 33, "efficiency_of_an_ideal_solar_cell_0.5_μm_thick_by_direct_absorption_percent": 1.5}, "ground_state": {"method": "r²SCAN", "program": "dft", "energy_above_hull_meV_per_atom": 0, "magnetic_order": "none"}, "notes_on_the_results": {"notes": ["Spin–orbit coupling takes much of HSE06's gap, so this spectrum, which lacks it, may be far from the real one.", "Every transition is moved down by 0.02 eV, which makes the least direct gap 0.64 eV, as in HSE06. The band gap in HSE06 is 0.22 eV, and without phonons nothing is absorbed between the two.", "The transition across r²SCAN's least direct gap, at Γ, is allowed: its Kane energy 2|p|²/m is 17.32 eV, as a mean over polarisations. That is summed over the 3 transitions within about 0.03 eV of the lowest.", "Up to 8 eV, the mean ε₂, smoothed, has peaks of 20 at 1.7 eV and 65 at 2.6 eV.", "Light of 589 nm lies above the direct gap, so the index there is the real part of a complex one, which we haven't tested and which can change fast with the wavelength. The index rises by 3.5393 from 656 to 486 nm, for an Abbe number of 1.1, which doesn't count, since the crystal absorbs at or near those wavelengths.", "Sunlight (AM1.5G) offers 69.0 mA/cm² above the band gap of 0.22 eV, of which a film 500 nm thick on a mirror, with no reflection at its front, absorbs 53.8 by direct transitions. With only the radiative loss of a perfect absorber with that gap, a film's efficiency would be 1.5%.", "Spin–orbit coupling, which is left out, leaves little or no band gap, and may move the onsets too. A solar cell's efficiency could be far from this one.", "The onsets share the error of HSE06's gap. In our tests on 27 semiconductors to which it gave under 1 eV, HSE06 missed the measured gap by 0.2 eV on average."]}, "run_times": {"this_property": ["HSE06 single point with band energies, 2 runs (3 atoms, 6×6×6 k-mesh, bands at 2 k-points): 7 s each on 16 vCPUs (Intel Xeon 6975P-C).", "r²SCAN single point with independent-particle optics, 2 runs (3 atoms, 432 k-points): 4 s (1 k-point for the optics, 6 empty bands) and 13 s (16 empty bands) on 4 vCPUs (AMD EPYC).", "Together these used 4.9 vCPU-minutes."]}}